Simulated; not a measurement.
{"formula": "K6MnSe4", "space_group": "P6_3mc", "property": "magnetocrystalline anisotropy and orbital moments", "method": {"name": "r²SCAN with spin–orbit coupling, in the projected form, by second variation", "program": "dft", "known_error": "On insulators with first-row d³ or high-spin d⁵ ions in our tests, it missed the measured anisotropy by up to 0.35 meV per magnetic atom. On eight of those in the DFT code, second variation missed by up to 0.13 meV, which was half of that crystal's measured value, and gave the wrong sign for one with a tiny anisotropy. r²SCAN has no unique form for spins that can tilt. On 60 random magnets with small cells, in the DFT code but with older PAW data and coarser k-meshes, the spin–orbit part in its multicollinear form, which we trust less, differed from the projected form's by a median of 21%, and had the other sign for 6. In the projected form, second variation came within 10% of self-consistent runs for 56 of the 58 of those that had both."}, "notes": ["These values belong to the calculated collinear order, which may well not be the real one, and another order would have others.", "In the calculated order, spins are opposed in all of the Mn–Mn pairs at 7.08 Å and in none at 7.83 Å. The real crystal's pattern can be another.", "The anisotropy is for 0 K, and includes the dipolar energy. We haven't tested the orbital moments against measurements.", "The remaining notes are on the crystal's structure and ground state.", "Without a U, the gap in r²SCAN+rVV10 of a compound with moments on an open d shell can be several times too narrow.", "r²SCAN+rVV10 can choose the wrong magnetic order, or give one to a crystal that really has none."], "caution": "Some of these results are doubtful; see the notes after them.", "values": {"anisotropy_constant_MJ_per_m3": 0.015, "anisotropy_energy_meV_per_magnetic_atom": 0.033, "easy_axis": "c", "direction_is_clear_of_the_known_error": false, "orbital_moments_μB": {"spins along c": {"Mn": 0.014}, "spins along a": {"Mn": 0.013}}}, "structure": {"cell": {"a": 10.207, "c": 7.835}, "sites": [["K", "6c", 0.1472, 0.8528, 0], ["K", "6c", 0.4732, 0.5268, 0.3186], ["Mn", "2b", "1/3", "2/3", 0.7016], ["Se", "2b", "1/3", "2/3", 0.0299], ["Se", "6c", 0.1948, 0.8052, 0.601]], "relaxed_in": "r²SCAN+rVV10", "starting_structure": "a measured one from the Crystallography Open Database"}, "ground_state": {"method": "r²SCAN+rVV10", "program": "dft", "energy_above_hull_meV_per_atom": 0, "magnetic_order": "antiferromagnetic"}, "notes_on_the_results": {"notes": ["Spin–orbit coupling is added to the collinear state by second variation. In r²SCAN the spin moments within atomic spheres are Mn ±4.30 μB. Without spin–orbit coupling, and on a rough k-mesh, the gap is about 2.0 eV.", "The easy axis comes out as c. Spins at right angles to it, along a, cost 0.0330 meV per magnetic atom more, so K = 0.0150 MJ/m³, to within about 0.0015 from the k-points and their smearing. K is less than semilocal functionals usually miss by in an insulator, so which direction is easier isn't settled.", "In meV per magnetic atom, the energy along a less that along c is made of +0.0279 from spin–orbit coupling in second variation and +0.0051 from the dipolar fields between the atoms (without a sample's shape). Half the change in each element's spin–orbit energy is K −0.0023, Mn +0.0152, Se +0.0148. That splits what two elements cause together equally between them, and would add up to the first part if second order were exact.", "Orbital moments are means over a site's atoms, projected on orthogonalised (Löwdin) atomic orbitals, in second variation, and positive where parallel to the atom's spin.", "The dipolar part is summed over the spin density of the run without spin–orbit coupling. It leaves out each atom's field on itself, taking an atom to be all the points that lie nearest to it. With touching spheres as the atoms, it would be +0.0059 meV per magnetic atom, in place of +0.0051.", "In its projected form, r²SCAN sees the spin density only along the direction that is being tested, so a tilt of the spins away from that direction has no exchange field.", "The finest k-mesh has 216 points, with a smearing of 0.05 eV. The directions are compared by their free energies at that smearing. The PAW data and the cutoff, of 528 eV, are the defaults of the DFT code.", "The remaining notes are on the crystal's structure and ground state.", "The spins lie 7.1 Å or more apart and hardly couple, so they would be paramagnetic at all but the lowest temperatures."]}, "run_times": {"this_property": ["r²SCAN single point (22 atoms, 3×3×3 k-mesh, spin-polarised): 22 s on 8 vCPUs (Intel Xeon).", "NumPy and SciPy, dipolar sum over the spin density: 14 s on 8 vCPUs (Intel Xeon).", "r²SCAN single point with force-theorem magnetic anisotropy, continued from the converged state (22 atoms, 3×3×3 k-mesh, 6×6×6 k-mesh for the non-self-consistent bands, spin-polarised): 2.6 min on 8 vCPUs (Intel Xeon).", "Together these used 26 vCPU-minutes."]}}